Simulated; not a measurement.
{"formula": "La2Rh7", "space_group": "R-3m", "property": "core-level shift in X-ray photoemission", "of": {"line": "Rh 3d", "reference": "rhodium, in space group 225"}, "method": {"name": "r²SCAN without spin–orbit coupling, with a core electron lifted to the Fermi level on one atom in a supercell of 72 atoms, and the valence electrons relaxed (ΔSCF). Our own script subtracts the reference crystal's result", "program": "VASP 6.6.1", "known_error": "In our tests on 43 lines of metals it missed the measured shifts by 0.3 eV on average, and Pd's and Pt's in intermetallics were about 0.6 too high."}, "notes": ["The sites of Rh are numbered as the structure lists them, and a value without a site is the mean over its atoms.", "A positive shift is a higher binding energy than the reference's. The initial-state part is from the level's depth in the ground state, and the screening part is positive where the hole is screened less well than in the reference. Satellites, vibrations and surfaces are left out.", "The level's depth is from the crystal's own cell, and the screening part from two runs of the supercell with the same settings, with the hole and without. There the hole's atom is a species of its own, and the others may have softer PAW files.", "The reference was calculated at its measured structure."], "values": {"binding_energy_from_the_fermi_level_eV": 306.61, "binding_energy_shift_eV": -0.59, "initial_state_part_eV": -0.68, "screening_part_eV": 0.09, "binding_energy_from_the_fermi_level_by_site_eV": {"Rh1": 306.52, "Rh2": 306.49, "Rh3": 306.43, "Rh4": 306.7, "Rh5": 306.67}, "binding_energy_shift_by_site_eV": {"Rh1": -0.68, "Rh2": -0.71, "Rh3": -0.77, "Rh4": -0.5, "Rh5": -0.53}, "initial_state_part_by_site_eV": {"Rh1": -0.85, "Rh2": -0.75, "Rh3": -0.82, "Rh4": -0.58, "Rh5": -0.64}, "screening_part_by_site_eV": {"Rh1": 0.17, "Rh2": 0.03, "Rh3": 0.06, "Rh4": 0.08, "Rh5": 0.11}, "counted_from": "the Fermi level", "reference_counted_from": "the Fermi level"}, "structure": {"cell": {"a": 5.301, "c": 39.525}, "sites": [["La", "6c", 0, 0, 0.3534], ["La", "6c", 0, 0, 0.4497], ["Rh", "3a", 0, 0, 0], ["Rh", "6c", 0, 0, 0.1116], ["Rh", "6c", 0, 0, 0.2219], ["Rh", "9d", 0.5, 0, 0.5], ["Rh", "18h", 0.1668, 0.8332, 0.7243]], "relaxed_in": "r²SCAN", "starting_structure": "a calculated one from the Materials Project"}, "ground_state": {"method": "r²SCAN", "program": "our DFT code", "energy_above_hull_meV_per_atom": 10, "magnetic_order": "none"}, "run_times": {"this_property": ["VASP, r²SCAN ground state with its core levels, 2 runs: 19 s (1 atom, 25×25×25 k-mesh) and 4.7 h (18 atoms, 392 k-points) on 16 vCPUs (AMD EPYC).", "VASP, r²SCAN ΔSCF core-level binding energy from a ground state and a core-hole run, 6 runs: from 7.0 min (27 atoms, 4×4×4 k-mesh) to 78 min (72 atoms, 25 k-points) on 16 vCPUs, summing to 4.4 h.", "Together these used 147 vCPU-hours.", "Its runs, timed or not, include those on its reference."]}}